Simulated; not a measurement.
{"formula": "Na3Tl3CdCl8", "space_group": "R-3m", "property": "effective masses", "method": {"name": "r²SCAN+rVV10 without spin–orbit coupling or phonons, as the bare bands' conductivity masses, averaged over each edge's carriers at 300 K", "program": "The DFT code and BoltzTraP2 26.3.1", "known_error": "Without spin–orbit coupling, masses in compounds of Tl, Pb, Bi, Po or At can be far off, and in our tests on two lead chalcogenides were about four times the measured ones or more."}, "notes": ["A carrier's mass is the harmonic mean over directions.", "The distance to the next band is the least at one k-point, among the states within 0.1 eV of the edge.", "Spin–orbit coupling on its heavy atoms can change the masses markedly.", "Coordinates of k are in the reciprocal axes of the conventional cell.", "The remaining notes are on the crystal's structure and ground state.", "Without spin–orbit coupling, the gap in r²SCAN+rVV10 of a halide of Tl or Pb is typically about 10% too narrow.", "With spin–orbit coupling a gap in r²SCAN+rVV10 is usually too narrow, so it needn't be nearer the real one than the gap without."], "structure": {"cell": {"a": 8.033, "c": 22.168}, "sites": [["Na", "9d", 0.5, 0, 0.5], ["Tl", "9e", 0.5, 0, 0], ["Cd", "3b", 0, 0, 0.5], ["Cl", "6c", 0, 0, 0.2361], ["Cl", "18h", 0.1584, 0.8416, 0.5667]], "relaxed_in": "r²SCAN+rVV10", "starting_structure": "a calculated one from the Alexandria database"}, "values": {"electron_mass_mₑ": 0.62, "electron_masses_by_direction_mₑ": {"in the ab plane": 0.58, "along c": 0.73}, "electron_density_of_states_mass_mₑ": 0.61, "effective_density_of_conduction_states_at_300_K_per_cm3": 1.2e+19, "conduction_bottom_at": "Γ", "distance_to_the_next_conduction_band_eV": 0.62, "hole_mass_mₑ": 1.1, "hole_masses_by_direction_mₑ": {"in the ab plane": 3.0, "along c": 0.46}, "hole_density_of_states_mass_mₑ": 1.6, "effective_density_of_valence_states_at_300_K_per_cm3": 5e+19, "valence_top_at": "zone-boundary point k = (0, 0, 1.5)", "distance_to_the_next_valence_band_eV": 0.27}, "ground_state": {"method": "r²SCAN+rVV10", "program": "dft", "energy_above_hull_meV_per_atom": 37, "magnetic_order": "none"}, "run_times": {"this_property": ["r²SCAN+rVV10 single point with band energies (15 atoms, 25 k-points, bands at 19 k-points): 10 s on 4 vCPUs (Intel Xeon).", "r²SCAN+rVV10 single point with band energies, 5 runs (15 atoms, 25 k-points): from 4 s (bands at 27 k-points) to 25 s (bands at 320 k-points) on 16 vCPUs, summing to 71 s.", "BoltzTraP2, band interpolation and Boltzmann transport (15 atoms, 4 bands, 309 irreducible k-points): 9 s on 4 vCPUs (AMD EPYC).", "Together these used 20 vCPU-minutes."]}}